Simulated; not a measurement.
{"formula": "BaAl4Sb2O12", "space_group": "I4/m", "property": "thermal expansion", "method": {"name": "the quasi-harmonic approximation to first order (Grüneisen's relation), by finite displacements in r²SCAN", "program": "The DFT code for the forces and stresses, with our own scripts for the phonons and their sums", "known_error": "In our test of r²SCAN on 31 insulators without moments, mostly simple and all bonded in three dimensions, the mean coefficient near 300 K was typically 9% from the measured one, and nine in ten were within 20%, while the seven whose axes were compared, all uniaxial, were typically 1 × 10⁻⁶/K off along an axis and 4 at worst, which a crystal that expands more may exceed."}, "notes": ["The phonons are frozen waves at one special wavevector, in a supercell of 76 atoms, with the crystal pulled and pushed by up to 0.8%.", "The modes and the stiffness are kept as at 0 K, so above 300 K a real crystal's coefficient usually rises further than these do.", "The full quasi-harmonic approximation, which lets the crystal soften as it swells and here, as a simplification, takes each frequency as a straight line in the strain, tends to overshoot in insulators.", "The listed modes are at the volume of 0 K, and their Grüneisen parameters are for pressure from all sides. A single mode's is less sure than a group's, above all at a low frequency.", "Left out are defects, melting and other changes of phase, and any anharmonicity beyond the modes' shift with strain.", "A mean coefficient is over the directions, and at one temperature unless a range is named. The bulk moduli are Reuss's bound. Those at 0 and 300 K are the static lattice's at those temperatures' volumes, so they have only the softening that comes from swelling. The modes are grouped by frequency, and their Grüneisen parameters are weighted by heat capacity. Those, the thermal pressures and any compliances are at the volume of 0 K with zero-point motion, and the mean coefficient is the thermal pressure over three times the modulus there.", "Wavevectors q are in the reciprocal axes of the conventional cell.", "The values leave out spin–orbit coupling.", "The remaining notes are on the crystal's structure and ground state.", "The gap in r²SCAN is typically 20 to 30% too narrow, by our tests."], "values": {"mean_linear_expansion_at_300_K_1e-6_per_K": 5.9, "expansion_by_axis_at_300_K_1e-6_per_K": {"a": 6.0, "b": 6.0, "c": 5.7}, "thermal_pressure_by_axis_at_300_K_MPa_per_K": {"a": 2.7, "b": 2.7, "c": 3.3}, "compliances_at_0_K_per_TPa": {"S11 + S12": 3.21, "S13": -0.77, "S33": 3.01}, "mean_linear_expansion_by_temperature_1e-6_per_K": {"100 K": 2.0, "200 K": 4.3, "300 K": 5.9, "400 K": 6.8, "500 K": 7.4, "700 K": 7.9, "1000 K": 8.2, "1300 K": 8.3}, "mean_linear_expansion_from_300_to_1000_K_1e-6_per_K": 7.6, "fully_quasi_harmonic_expansion_at_300_K_1e-6_per_K": 6.1, "mean_gruneisen_parameter_at_300_K": 1.11, "mean_frequency_by_third_of_the_modes_cm-1": {"lowest": 213, "middle": 439, "highest": 657}, "gruneisen_parameter_by_third_of_the_modes": {"lowest": 1.1, "middle": 1.2, "highest": 1.1}, "part_of_mean_expansion_by_third_of_the_modes_1e-6_per_K": {"lowest": 2.5, "middle": 2.1, "highest": 1.3}, "thermal_pressure_at_300_K_MPa_per_K": 2.8, "zero_point_swelling_percent_of_volume": 0.78, "volume_at_300_K_Å3_per_atom": 11.4, "density_at_300_K_g_per_cm3": 5.22, "static_bulk_modulus_GPa": 162, "bulk_modulus_at_0_K_GPa": 157, "bulk_modulus_at_300_K_GPa": 156, "heat_capacity_at_constant_pressure_at_300_K_J_per_K_mol_atoms": 17.3, "specific_heat_at_300_K_J_per_g_K": 0.484, "calculated_wavevectors": [{"at": "q = (1/2, 0, 1/2)", "modes_as_cm-1_and_gruneisen_parameter": [[67, 1.8], [71, 3.3], [79, 3.2], [81, 3.0], [87, 3.2], [89, 2.7], [112, 1.4], [114, 1.4], [122, 1.0], [123, 1.0], [144, 0.7], [148, 0.7], [162, 0.6], [172, 0.69], [184, 0.76], [192, 0.96], [204, 0.56], [205, 0.39], [208, 0.36], [214, 0.25], [251, 0.44], [252, 0.25], [255, 0.69], [260, 0.65], [271, 0.56], [276, 0.63], [281, 0.8], [283, 0.6], [295, 0.65], [300, 0.75], [307, 0.54], [314, 0.57], [319, 0.51], [319, 0.67], [328, 0.66], [329, 0.82], [335, 0.79], [337, 0.9], [342, 0.81], [342, 0.99], [347, 0.93], [351, 0.8], [363, 0.87], [368, 0.88], [377, 1.2], [382, 1.32], [387, 1.29], [392, 1.1], [397, 1.26], [398, 1.12], [411, 1.11], [416, 1.05], [423, 1.31], [426, 1.18], [428, 1.25], [430, 1.23], [435, 1.47], [439, 1.05], [440, 1.35], [445, 1.12], [458, 0.96], [460, 1.1], [469, 1.14], [475, 1.15], [476, 1.09], [480, 1.55], [494, 1.61], [496, 1.32], [496, 1.48], [505, 1.38], [506, 1.08], [515, 1.24], [516, 1.25], [523, 1.24], [525, 1.31], [528, 1.07], [534, 1.27], [539, 1.16], [551, 1.19], [553, 1.2], [564, 1.04], [565, 1.04], [573, 1.34], [577, 1.38], [582, 1.17], [591, 1.21], [600, 1.03], [601, 0.99], [612, 0.85], [620, 0.86], [621, 0.89], [627, 0.94], [628, 0.97], [629, 0.97], [634, 0.88], [645, 0.94], [652, 0.99], [654, 1.03], [670, 0.81], [675, 0.85], [706, 1.27], [706, 1.27], [709, 1.12], [712, 1.19], [730, 1.14], [733, 1.31], [735, 1.27], [736, 1.07], [758, 1.2], [767, 1.24], [789, 1.16], [800, 1.23], [802, 1.22], [804, 1.15]]}]}, "structure": {"cell": {"a": 9.88, "c": 8.784}, "sites": [["Ba", "4e", 0, 0, 0.2153], ["Al", "16i", 0.1499, 0.3341, 0.1654], ["Sb", "8h", 0.1628, 0.6495, 0], ["O", "8h", 0.1495, 0.1997, 0], ["O", "8h", 0.1582, 0.4525, 0], ["O", "16i", 0.0382, 0.6688, 0.1743], ["O", "16i", 0.1564, 0.2024, 0.3315]], "relaxed_in": "r²SCAN", "starting_structure": "a calculated one from the Materials Project"}, "ground_state": {"method": "r²SCAN", "program": "dft", "energy_above_hull_meV_per_atom": 0, "magnetic_order": "none"}, "notes_on_the_results": {"notes": ["As a check, another set that samples the zone more coarsely (one special wavevector, in a supercell of 76 atoms) gives a mean coefficient of 6.1 × 10⁻⁶/K and a mean Grüneisen parameter of 1.15, both at 300 K. Along an axis the two sets' coefficients differ by up to 0.6 × 10⁻⁶/K. Both sets were chosen by the learned potentials PET-OMAD and PET-MAD, which give 5.9 and 6.6 × 10⁻⁶/K for the mean coefficient at 300 K, on structures that the potentials relaxed and DFT didn't.", "In the coarser set of wavevectors, the Grüneisen parameters of the groups of modes differ by up to 0.09, and their mean frequencies by up to 1%.", "No mode at these wavevectors has a negative Grüneisen parameter.", "In DFT the crystal has no imaginary mode at the wavevectors that were calculated for these numbers, near the volume that zero-point motion gives it. It is stable throughout the zone in the learned potentials PET-OMAD, PET-MAD and PET-OMat, on structures that the potentials relaxed and DFT didn't.", "A separate calculation of its harmonic spectrum, by frozen waves, found no imaginary mode at its own wavevectors."]}, "run_times": {"this_property": ["The learned potential PET-OMAD, relaxation, and quasi-harmonic phonons in supercells (38-atom unit cell): 4.3 min on 16 vCPUs (AMD EPYC).", "The learned potential PET-MAD, relaxation, and quasi-harmonic phonons in supercells (38-atom unit cell): 5.1 min on 16 vCPUs (AMD EPYC).", "The learned potential PET-OMat, relaxation, and quasi-harmonic phonons in supercells (38-atom unit cell): 4.4 min on 16 vCPUs (AMD EPYC).", "r²SCAN single point, 338 runs: from 7 s (38 atoms, 4×4×4 k-mesh) to 46 s (76 atoms, 12 k-points) on 16 vCPUs (AMD EPYC), summing to 2.7 h.", "Together these used 46 vCPU-hours."]}}